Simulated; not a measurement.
{"formula": "Na2Zn3(SeO3)4", "space_group": "C2/c", "property": "relaxed structure and formation energy", "method": {"name": "r²SCAN", "program": "dft", "known_error": "On oxides and halides in our tests, it missed measured formation enthalpies by 0.07 eV per atom and volumes by 1% on average. Its competing phases and elements may have used any of our builds. Put on one zero, their energies agreed within 0.13 meV per atom in nine of ten, but about one magnetic run in fifty ended in another state."}, "notes": ["A learned potential took the relaxation's first steps, and DFT finished it. No distortion of lower symmetry was looked for, except any that an order of spins or orbitals brings, so the crystal may be unstable against one.", "The hull is built from a list of measured and predicted phases of these elements, in the same method. Most of those were relaxed by a learned potential and then loosely by DFT, which in a few left the potential's cell as it was.", "A label such as Zn1 counts that element's sites, in the structure's order.", "The formation energy is relative to bcc Na, hcp Zn, trigonal Se and O₂ molecules.", "Our list of phases has no other structure of this formula, so none was compared.", "The gap in r²SCAN is typically 20 to 30% too narrow, by our tests."], "values": {"formation_energy_eV_per_atom": -1.309, "energy_above_hull_meV_per_atom": 0, "cohesive_energy_eV_per_atom": 3.73, "band_gap_eV": 4.09, "gap_is_direct": false, "least_direct_gap_eV": 4.21, "density_g_per_cm3": 4.18, "volume_Å3_per_atom": 14.2, "magnetic_order": "none", "dimensions_of_bonding": 3, "is_polar": false, "nearest_neighbours_Å": {"Se–O": 1.66, "Zn–O": 1.94, "Na–O": 2.37}, "neighbours": {"Na": "7 O (6 at 2.37 to 2.55 and 1 at 3.03 Å) [1 more O at 3.45 Å]", "Zn1": "4 O (2 at 1.95 and 2 at 2.00 Å) [ZnO₄ tetrahedron, angles 99 to 122°]", "Zn2": "5 O (4 at 1.94 to 1.98 and 1 at 2.72 Å) [1 more O at 2.89 Å]", "Se1 and Se2": "3 O at 1.66 to 1.77 Å [SeO₃ trigonal pyramid]", "O1": "1 Se at 1.77 Å, 2 Zn at 1.98 and 2.00 Å and 1 Na at 3.03 Å", "O2": "1 Se at 1.70 Å, 1 Zn at 1.97 Å (Se–O–Zn 130°) and 2 Na at 2.44 and 2.54 Å", "O3 and O5": "1 Se at 1.71 to 1.72 Å, 1 Zn at 1.95 to 1.98 Å (Se–O–Zn 112 to 118°) and 1 Na at 2.47 to 2.55 Å", "O4": "1 Se at 1.70 Å and 2 Zn at 1.94 and 2.72 Å", "O6": "1 Se at 1.66 Å and 2 Na at 2.37 and 2.49 Å"}, "shortest_distances_of_other_pairs_Å": {"Na–Zn": 3.17, "Zn–Zn": 3.44, "Na–Na": 3.54}, "lowest_mixture_of_other_formulas": [{"formula": "ZnSeO3", "space_group": "Pbca", "share_of_atoms": 0.714, "formation_energy_eV_per_atom": -1.193, "structure_is_from": "the Materials Project"}, {"formula": "Na2SeO3", "space_group": "P2_1/c", "share_of_atoms": 0.286, "formation_energy_eV_per_atom": -1.573, "structure_is_from": "the Materials Project"}], "energy_above_that_mixture_meV_per_atom": -8}, "measured": ["Measured at 293 K: a = 12.141 Å, b = 6.731 Å, c = 14.552 Å and β = 90.17° (Lü et al., Journal of Solid State Chemistry, 2016; COD 1560651). The relaxed volume is 0.3% larger. In the measured cell, the relaxed fractional coordinates put every atom within 0.09 Å of its measured place.", "Measured: volume 14.16 Å³/atom (293 K, diffraction)."], "structure": {"cell": {"a": 12.209, "b": 6.704, "c": 14.573, "beta": 90.2}, "sites": [["Na", "8f", 0.1266, 0.1345, 0.465], ["Zn", "4e", 0, 0.2315, 0.25], ["Zn", "8f", 0.0075, 0.3122, 0.868], ["Se", "8f", 0.1403, 0.33, 0.0682], ["Se", "8f", 0.1813, 0.1014, 0.7313], ["O", "8f", 0.0301, 0.4009, 0.14], ["O", "8f", 0.0679, 0.2107, 0.9845], ["O", "8f", 0.0982, 0.0879, 0.6368], ["O", "8f", 0.1274, 0.3088, 0.7808], ["O", "8f", 0.1283, 0.0892, 0.2964], ["O", "8f", 0.1752, 0.4515, 0.524]], "relaxed_in": "r²SCAN", "before_relaxation": {"source": "a measured one from the Crystallography Open Database", "space_group": "C2/c", "cell": {"a": 12.141, "b": 6.731, "c": 14.552, "beta": 90.17}, "sites": [["Na", "8f", 0.1274, 0.1345, 0.463], ["Zn", "4e", 0, 0.2201, 0.25], ["Zn", "8f", 0.005, 0.3173, 0.8678], ["Se", "8f", 0.1392, 0.3296, 0.0681], ["Se", "8f", 0.1821, 0.1061, 0.7315], ["O", "8f", 0.0286, 0.393, 0.1397], ["O", "8f", 0.0703, 0.2133, 0.9828], ["O", "8f", 0.1, 0.0855, 0.6373], ["O", "8f", 0.1248, 0.3113, 0.7776], ["O", "8f", 0.1312, 0.0825, 0.2971], ["O", "8f", 0.1694, 0.4487, 0.5275]]}}, "notes_on_the_results": {"notes": ["Through its 7 O, Na shares edges with 2 Na, 2 Zn and 1 Se, and corners with 2 Zn and 5 Se. Through its 4 O, Zn1 shares edges with 2 Na, and corners with 2 Zn (Zn–O–Zn 124°) and 4 Se. Through its 5 O, Zn2 shares edges with 1 Na, 1 Zn and 1 Se, and corners with 2 Na, 1 Zn (Zn–O–Zn 124°) and 3 Se. Through its 3 O, Se1 shares an edge with 1 Na, and corners with 3 Na and 3 Zn. Through its 3 O, Se2 shares an edge with 1 Zn, and corners with 2 Na and 2 Zn.", "The relaxed crystal is itself among the listed phases, and the Materials Project or the COD lists a sample in its space group.", "No moments survive from a start with parallel spins.", "The band gap is indirect, from the zone-boundary point k = (1, 0, 0) to a point near k = (0, 0.22, 0). The least direct gap lies at a point near k = (0.88, 0, −0.3). Here k is in the reciprocal axes of the conventional cell."]}, "run_times": {"relaxation_and_ground_state": ["The learned potential PET-MAD, first guess at the structure, which DFT may not use (42 atoms): 13 s on 4 vCPUs (Intel Xeon).", "r²SCAN single point, 2 runs (42 atoms): 26 s (16 k-points, spin-polarised) and 39 s (72 k-points) on 16 vCPUs (Intel Xeon).", "r²SCAN relaxation (42 atoms, 16 k-points, 6 steps): 34 s on 16 vCPUs (Intel Xeon).", "r²SCAN single point with band energies, 4 runs (42 atoms, 16 k-points): from 10 s (bands at 11 k-points) to 17 s (bands at 42 k-points) on 16 vCPUs (AMD EPYC), summing to 54 s.", "Together these used 42 vCPU-minutes."]}}